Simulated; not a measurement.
{"formula": "GdZnIn", "space_group": "P6_3/mmc", "property": "plasma frequency and Fermi velocity", "method": {"name": "r²SCAN", "program": "The DFT code and BoltzTraP2 26.3.1", "known_error": "In our tests on 28 metals, its plasma frequencies missed the measured ones by 13% in the median and were mostly too high, most of all in the magnets Fe and FeSn, at 1.7 and 2.6 times the measured."}, "notes": ["BoltzTraP2 interpolated the bands from 14222 irreducible k-points. The sums over the Fermi surface are at 300 K, without spin–orbit coupling. The plasma frequency is Drude's, unscreened. All electrons are taken to have one mean free path λ, which isn't calculated. Correlations that make electrons heavier are left out.", "These are the figures of the magnetic order that is given, and can change much with that order.", "The remaining notes are on the crystal's structure and ground state.", "A real form can lie above another if it is made at high pressure or temperature. DFT can also misrank two forms, as r²SCAN puts rutile above anatase, and hcp Co above bcc.", "r²SCAN can choose the wrong magnetic order in a metal."], "caution": "Some of these results are doubtful; see the notes after them.", "structure": {"cell": {"a": 4.678, "c": 7.257}, "sites": [["Gd", "2a", 0, 0, 0], ["Zn", "2c", "1/3", "2/3", 0.25], ["In", "2d", "1/3", "2/3", 0.75]], "relaxed_in": "r²SCAN", "starting_structure": "a calculated one from the Materials Project"}, "values": {"plasma_frequency_eV": 4.19, "rms_fermi_velocity_1e5_m_per_s": 5.95, "resistivity_times_mean_free_path_1e-16_ohm_m2": 17.5, "lowest_plasma_frequency_eV": 3.52, "highest_plasma_frequency_eV": 5.28, "resistivity_times_mean_free_path_along_best_axis_1e-16_ohm_m2": 11.7, "resistivity_times_mean_free_path_along_worst_axis_1e-16_ohm_m2": 23.2, "spin_polarisation_of_current_percent": -24}, "ground_state": {"method": "r²SCAN", "program": "dft", "energy_above_hull_meV_per_atom": 30, "magnetic_order": "ferromagnetic"}, "notes_on_the_results": {"notes": ["The plasma frequency is 3.52 eV in the ab plane and 5.28 along c, with a root mean square of 4.19.", "The resistivity times λ is 23.2 × 10⁻¹⁶ Ω m² in the ab plane and 11.7 along c, with a harmonic mean of 17.5.", "The mean plasma frequency is 2.58 eV for the majority spin and 3.30 eV for the minority spin, which add in squares. In these sums the two spins have 0.22 and 0.21 states per eV and atom, with root-mean-square velocities of 5.13 and 6.68 × 10⁵ m/s. With one relaxation time, the current's spin polarisation is 24%, in favour of the minority spin.", "These figures aren't quite converged: between the two densest k-meshes that were used, the lowest, the middle and the highest plasma frequency differ by 0.00, 0.00 and 0.30 eV, and their root mean square by 3%.", "The remaining notes are on the crystal's structure and ground state.", "The crystal lies 30 meV per atom above another structure of this formula, one from OQMD in space group P6_3mc."]}, "run_times": {"this_property": ["r²SCAN single point with band energies, 49 runs (6 atoms, 1,008 k-points, spin-polarised): from 12 s (bands at 56 k-points) to 28 s (bands at 569 k-points) on 16 vCPUs, summing to 16 min.", "BoltzTraP2, band interpolation and Boltzmann transport, 5 runs (6 atoms): from 9 s (8 bands, 56 irreducible k-points) to 38 s (9 bands, 1,911 irreducible k-points) on 4 vCPUs (AMD EPYC), summing to 83 s.", "BoltzTraP2, band interpolation and Boltzmann transport, 2 runs (6 atoms, 9 bands): 2.9 min (5,320 irreducible k-points) and 32 min (14,222 irreducible k-points) on 32 vCPUs (Intel Xeon).", "Together these used 23 vCPU-hours."]}}